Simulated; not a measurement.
{"formula": "Ag3Bi2SnSe6", "space_group": "C2/m", "property": "Mössbauer parameters", "of": {"nucleus": "119Sn"}, "method": {"name": "r²SCAN", "program": "dft", "known_error": "In our tests its isomer shifts missed 27 measured ones by 0.12 mm/s on average, and its splittings were typically a quarter off, and too large for tin(II)."}, "notes": ["The parameters are for atoms at rest. Velocities are for the γ ray of 23.87 keV. The splitting has the sign of eQVzz, for the excited level's tabulated quadrupole moment Q of −132 mb (Stone, IAEA, INDC(NDS)-0833, 2021).", "The isomer shift is against CaSnO₃ or SnO₂, from the density at the nucleus by a straight line that is fitted to the measured shifts of 27 sites. How well it ranks similar crystals hasn't been tested.", "Spin–orbit coupling is left out, which can move the gradients at and beside Bi and Sn. In our tests it moved some heavy elements' by next to nothing, and Bi's in Bi₂Se₃ by over half."], "values": {"sites": {"Sn": {"isomer_shift_mm_per_s": 3.04, "quadrupole_splitting_mm_per_s": 0.04, "Vzz_1e21_V_per_m2": -0.45, "asymmetry": 0.78, "Vzz_axis": "along b"}}}, "structure": {"cell": {"a": 17.752, "b": 4.119, "c": 8.135, "beta": 101.87}, "sites": [["Ag", "2a", 0, 0, 0], ["Ag", "4i", 0.3319, 0, 0.6644], ["Bi", "4i", 0.3349, 0, 0.1676], ["Sn", "2c", 0, 0, 0.5], ["Se", "4i", 0.1642, 0, 0.0919], ["Se", "4i", 0.1674, 0, 0.5757], ["Se", "4i", 0.4959, 0, 0.7523]], "relaxed_in": "r²SCAN", "starting_structure": "a calculated one from the Alexandria database"}, "ground_state": {"method": "r²SCAN", "program": "dft", "energy_above_hull_meV_per_atom": 14, "magnetic_order": "none"}, "notes_on_the_results": {"notes": ["At Sn, a coarser mesh of k-points changes the quadrupole splitting by 0.01 mm/s.", "By Löwdin's projections, Sn's valence shell holds 1.72 s and 1.84 p electrons, of which the p orbital along the axis of Vzz holds 0.61 electrons, and the two across it 0.61 each on average. These counts move charge from anions to cations, so they compare only between sites with like neighbours, and to about 0.03 electron. In our tests an imbalance of under 0.2 electron followed the gradient poorly. In a few test crystals an s electron was worth about +3.6 mm/s of shift, and a p electron −0.4."]}, "run_times": {"this_property": ["r²SCAN single point with electric field gradients, 2 runs (12 atoms): 17 s (288 k-points) and 30 s (756 k-points) on 16 vCPUs (AMD EPYC).", "r²SCAN single point (12 atoms, 288 k-points): 21 s on 16 vCPUs (AMD EPYC).", "Together these used 18 vCPU-minutes."]}}